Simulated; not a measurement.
{"formula": "Li4AlSbO6", "space_group": "C2", "property": "band gap under pressure", "method": {"name": "r²SCAN, from cells of slightly less and more volume with the shape and atoms relaxed, at 0 K", "program": "dft", "known_error": "In our tests of r²SCAN on nine mostly stiff crystals without moments, the gap's dE/d ln V was on average 1.0 eV from the measured one and its dE/dP 7 meV per GPa, though a soft crystal's error per GPa can be many times that."}, "notes": ["The slopes leave out spin–orbit coupling, which can change them.", "The remaining notes are on the crystal's structure and ground state.", "The gap in r²SCAN is typically 20 to 30% too narrow, by our tests."], "values": {"gap_slope_with_pressure_meV_per_GPa": 46.6, "gap_slope_with_log_volume_eV": -5.22, "least_direct_gap_slope_with_log_volume_eV": -5.07, "hydrostatic_bulk_modulus_GPa": 112}, "structure": {"cell": {"a": 5.055, "b": 8.755, "c": 5.095, "beta": 109.28}, "sites": [["Li", "2a", 0, 0, 0], ["Li", "2a", 0, 0.3186, 0], ["Li", "2a", 0, 0.6762, 0], ["Li", "2b", 0, 0.1615, 0.5], ["Al", "2b", 0, 0.8297, 0.5], ["Sb", "2b", 0, 0.4953, 0.5], ["O", "4c", 0.2173, 0.6664, 0.728], ["O", "4c", 0.2393, 0.8387, 0.2745], ["O", "4c", 0.2477, 0.9808, 0.7248]], "relaxed_in": "r²SCAN", "starting_structure": "a calculated one from the Open Quantum Materials Database"}, "ground_state": {"method": "r²SCAN", "program": "dft", "energy_above_hull_meV_per_atom": 0, "band_gap_eV": 4.93, "band_gap_with_spin_orbit_eV": 4.93, "magnetic_order": "none"}, "notes_on_the_results": {"notes": ["With 2% less and more volume (steps of 0.02 in ln V), and the shape and atoms relaxed, the pressure changes by +2.34 and −2.14 GPa, which is a bulk modulus of 112 GPa. Each 1% of volume changes a by 0.28%, b by 0.28% and c by 0.44%, and the angles too.", "The r²SCAN gap changes by +105 meV when squeezed and by −103 meV when stretched, so dE/d ln V is −5.22 eV and dE/dP is 46.6 meV per GPa.", "The least direct gap changes by +102 meV when squeezed and by −101 meV when stretched, so its dE/d ln V is −5.07 eV and its dE/dP is 45.3 meV per GPa."]}, "run_times": {"this_property": ["r²SCAN relaxation in a fixed cell, 7 runs (12 atoms, 360 k-points): from 4 s (1 step) to 24 s (5 steps) on 16 vCPUs, summing to 83 s.", "r²SCAN single point with band energies, 3 runs (12 atoms, bands at 78 k-points): from 21 s (100 k-points) to 22 s (84 k-points) on 4 vCPUs (Intel Xeon), summing to 65 s.", "Together these used 26 vCPU-minutes."]}}